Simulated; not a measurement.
{"formula": "Tl2TiI4Br2", "space_group": "C2/m", "property": "refractive index and optical absorption", "method": {"name": "r²SCAN+rVV10 by independent particles, moved to HSE06's gap, without excitons, local fields, phonons or spin–orbit coupling", "program": "dft", "known_error": "In our tests on 54 crystals with direct gaps over 1.2 eV, it missed the refractive index measured below the gap by 3% on average, while Abbe numbers were about a quarter too high, and absorption near the edge was often only half the measured."}, "notes": ["If p, d or f levels of Tl and I form a band edge, spin–orbit coupling mixes them, which can brighten a weak or forbidden transition, though not one that parity forbids, and can shrink the spread between polarisations.", "The onsets share the error of HSE06's gap. We have no test on such crystals, and in our tests on other compounds of early transition metals HSE06 was usually wider than the measured gap, mostly an edge of absorption, by 0.4 to 1.0 eV.", "In our tests on five halides of Tl or Pb, HSE06's gap with the coupling was 0.4 to 1.0 eV narrower than the measured one."], "caution": "Some of these results are doubtful; see the notes after them.", "structure": {"cell": {"a": 12.773, "b": 7.875, "c": 7.975, "beta": 129.32}, "sites": [["Tl", "4i", 0.2481, 0, 0.7711], ["Ti", "2a", 0, 0, 0], ["I", "8j", 0.0349, 0.2468, 0.2779], ["Br", "4i", 0.2456, 0, 0.1931]], "relaxed_in": "r²SCAN+rVV10", "starting_structure": "a calculated one from the Alexandria database"}, "values": {"refractive_index_at_long_wavelengths": 2.55, "electronic_permittivity": 6.48, "refractive_index_at_589_nm": 3.3, "refractive_index_at_589_nm_by_polarisation": {"at 9° from a": 3.09, "nearly perpendicular to the ab plane": 3.4, "along b": 3.42}, "birefringence_at_long_wavelengths": 0.085, "birefringence_at_589_nm": 0.328, "abbe_number": null, "onset_of_direct_absorption_at_1_per_μm_eV": 1.98, "onset_above_band_gap_eV": 0.25, "onset_of_direct_absorption_at_10_per_μm_eV": 2.25, "direct_absorption_at_589_nm_per_μm": 4.7, "efficiency_of_an_ideal_solar_cell_0.5_μm_thick_by_direct_absorption_percent": 21.8}, "ground_state": {"method": "r²SCAN+rVV10", "program": "dft", "energy_above_hull_meV_per_atom": 7, "magnetic_order": "none"}, "notes_on_the_results": {"notes": ["Every transition is moved up by 0.71 eV, which makes the least direct gap 1.74 eV, as in HSE06. That is also its band gap, to within 0.02 eV.", "The transition across r²SCAN+rVV10's least direct gap, at Γ, is forbidden or nearly so: its Kane energy 2|p|²/m is under 0.01 eV. No transition at that point up to 3.0 eV higher has a mean Kane energy of 1 eV.", "Some polarisation reaches 1 per μm at 1.88 eV, and at 2.20 eV all of them do, a spread of 0.32 eV. The first polarisation lies along b and the last at 26° from a, 90° apart.", "Up to 9 eV, the mean ε₂, smoothed by 0.1 eV, has peaks of 8.8 at 2.5 eV, 7.1 at 5.3 eV and 7.1 at 6.2 eV.", "Light of 589 nm lies above the direct gap, so the index there is the real part of a complex one, which we haven't tested and which can change fast with the wavelength. The mean index doesn't rise from 656 nm to 486, where it is 3.01 and 2.97, so it has no Abbe number.", "Sunlight (AM1.5G) offers 21.5 mA/cm² above the band gap of 1.73 eV, of which a film 500 nm thick on a mirror, with no reflection at its front, absorbs 16.6. With only the radiative loss of a perfect absorber with that gap, a film's efficiency would be 21.8%.", "Spin–orbit coupling, which is left out, narrows the least direct gap by 0.09 eV, and may move the onsets by as much.", "The remaining notes are on the crystal's structure and ground state.", "At its size, the gap in r²SCAN+rVV10 is typically 20 to 40% too narrow, by our tests, and can be under half the real one."]}, "run_times": {"this_property": ["HSE06 single point with band energies (9 atoms, 60 k-points, bands at 5 k-points): 22 s on 16 vCPUs (AMD EPYC).", "r²SCAN+rVV10 single point with independent-particle optics (9 atoms, 60 k-points, 119 bands, k·p interpolation between the k-points): 90 s on 4 vCPUs (Intel Xeon).", "r²SCAN+rVV10 single point with independent-particle optics (9 atoms, 60 k-points, 1 k-point for the optics, 21 empty bands): 51 s on 4 vCPUs (Intel Xeon).", "Together these used 15 vCPU-minutes."]}}